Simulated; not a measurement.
{"formula": "RbNaTl2Br4", "space_group": "P2/m", "property": "effective masses", "method": {"name": "r²SCAN+rVV10 without spin–orbit coupling or phonons, as the bare bands' conductivity masses, averaged over each edge's carriers at 300 K", "program": "The DFT code and BoltzTraP2 26.3.1", "known_error": "Without spin–orbit coupling, masses in compounds of Tl, Pb, Bi, Po or At can be far off, and in our tests on two lead chalcogenides were about four times the measured ones or more."}, "notes": ["A carrier's mass is the harmonic mean over directions.", "The distance to the next band is the least at one k-point, among the states within 0.1 eV of the edge.", "Spin–orbit coupling on its heavy atoms can change the masses markedly.", "Coordinates of k are in the reciprocal axes of the conventional cell.", "The remaining notes are on the crystal's structure and ground state.", "Without spin–orbit coupling, the gap in r²SCAN+rVV10 of a halide of Tl or Pb is typically about 10% too narrow.", "With spin–orbit coupling a gap in r²SCAN+rVV10 is usually too narrow, so it needn't be nearer the real one than the gap without."], "values": {"electron_mass_mₑ": 0.62, "electron_masses_by_direction_mₑ": {"at 15° from [101]": 0.48, "along b": 0.61, "at 15° from [10−1]": 0.89}, "electron_density_of_states_mass_mₑ": 0.92, "effective_density_of_conduction_states_at_300_K_per_cm3": 2.2e+19, "conduction_bottom_at": "zone-boundary point k = (0.5, 0.5, −0.5)", "distance_to_the_next_conduction_band_eV": 0.5, "hole_mass_mₑ": 1.4, "hole_masses_by_direction_mₑ": {"at 7° from the normal to the ab plane": 0.8, "at 7° from a": 2.1, "along b": 2.2}, "hole_density_of_states_mass_mₑ": 1.5, "effective_density_of_valence_states_at_300_K_per_cm3": 4.5e+19, "valence_top_at": "zone-boundary point k = (0, 0, 0.5)", "distance_to_the_next_valence_band_eV": 0.51}, "structure": {"cell": {"a": 7.959, "b": 4.568, "c": 8.065, "beta": 108.9}, "sites": [["Rb", "1a", 0, 0, 0], ["Na", "1e", 0.5, 0.5, 0], ["Tl", "1f", 0, 0.5, 0.5], ["Tl", "1g", 0.5, 0, 0.5], ["Br", "2m", 0.2727, 0, 0.769], ["Br", "2n", 0.2671, 0.5, 0.2404]], "relaxed_in": "r²SCAN+rVV10", "starting_structure": "a calculated one from the Alexandria database"}, "ground_state": {"method": "r²SCAN+rVV10", "program": "dft", "energy_above_hull_meV_per_atom": 50, "magnetic_order": "none"}, "notes_on_the_results": {"notes": ["The conduction band comes within 0.02 eV of its bottom at the zone-boundary point k = (0, 0, 0.5) too."]}, "run_times": {"this_property": ["r²SCAN+rVV10 single point with band energies, 5 runs (8 atoms, 32 k-points): from 5 s (bands at 63 k-points) to 12 s (bands at 277 k-points) on 16 vCPUs (Intel Xeon), summing to 41 s.", "r²SCAN+rVV10 single point with band energies (8 atoms, 32 k-points, bands at 42 k-points): 14 s on 4 vCPUs (Intel Xeon).", "BoltzTraP2, band interpolation and Boltzmann transport (8 atoms, 3 bands, 610 irreducible k-points): 16 s on 4 vCPUs (AMD EPYC).", "Together these used 13 vCPU-minutes."]}}